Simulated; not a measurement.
{"film": "amorphous Ga–Zn oxide (Ga:Zn = 1:1)", "defect": "one added H", "method": "Plane-wave PAW DFT in VASP 6.6.1, with the potentials In_d, Ga_d_GW, Zn, O and H, at 450 eV, in a periodic amorphous cell of about 72 metal atoms, made self-consistent at the one k-point (¼, ¼, ¼). Each run begins with a rough one in PBEsol, which in a charged cell gives a BRMIX warning, as it starts from neutral atoms. Every run is a single point at a structure that r²SCAN relaxed in our DFT code, in a cell that a learned potential had quenched. A defect's structure is a minimum from a search about one site. It needn't be the lowest there, nor its charge the stable one. The cell has one defect for about 100 O, and a uniform background cancels any charge. Its O are matched to the perfect film's by the least movement, which also names any vacant site, and a distance from the defect is from the nearest of that site and its H. r²SCAN and LAK are meta-GGAs, and HSE06 is a screened hybrid. A quadrupole coupling, as NMR sees it, is C_Q = eQV_zz/h, where V_zz is the largest principal value in size of the electric field gradient at the nucleus, with the atoms at rest and no spin. η is that tensor's asymmetry, from 0 to 1, and near 1 the sign of C_Q means little. Q is 2.85783 for ²H, −25.58 for ¹⁷O, 772 for ¹¹⁵In, 107 for ⁷¹Ga and 122 for ⁶⁷Zn, in mb (Pyykkö, Mol. Phys. 116, 1328, 2018), the last good to 8%. The cores are frozen, so their polarisation is left out. The atoms described are any H, any hydroxyl's O, the nearest metal to any H on metal and, where electrons are trapped, the nearby metal or pair of metals whose spheres gain most s electrons in r²SCAN. Beside an H, those must also match the metals that hold the electrons in our DFT code. If that leaves no O or no metal, the most changed one is added, which is that within 4 Å whose 1s level the defect moves most, up or down. In, Ga and Zn count as bonded to O within 2.65, 2.35 and 2.5 Å, and to H within 2.45, 2.2 and 2.25, and H to O within 1.3.", "film's_making": "The film is modelled by 8 cubic, periodic and stoichiometric cells of 162 atoms, with no surface and no hydrogen of their own. A learned potential cooled each from a melt, at 10 K/ps from 1,900 to 700 K, at no pressure. r²SCAN relaxed the cells to zero pressure, though a cube keeps a shear stress of about 1 GPa, and aged them: it put a vacancy (neutral, and +2) or a proton at each O, or a hydride beside each metal atom, relaxed, undid that and relaxed again, and kept any form that was over 0.04 eV lower with no O–O or metal–metal bond. A wider search can still find lower ones. A sputtered or ALD film isn't made so, and its structure may differ.", "known_errors": "Against PySCF's r²SCAN with all electrons in 11 small molecules, the gradients at In, Ga and Zn were on average 10 to 12% too small with the usual potentials, and 2 to 4% with semicore ones, which free the next s and p shells. With either they were about 4% too small at O, and 3% too large at H. In four cells of amorphous InGaZnO₄, semicore potentials raised In's by 10%, Ga's by 9% and Zn's by 4%. No value here is corrected for that. In five defects' cells with the usual potentials, a cutoff of 600 eV or four k-points moved an element's in r²SCAN by under 1% on average. No larger cell was tried, and no second code has repeated a film.", "lab_check": "Against seven measured couplings of Zn, Ga and O in crystalline oxides and hydroxides, r²SCAN's median miss was 20%, which misses our bar of 15%, LAK's 20% and HSE06's 18%. r²SCAN's were 20 to 26% too small at three Ga, 43% at the one Zn, and up to 17% too large at three O. With semicore potentials, which we tried afterwards, its median miss was 18%. We found none at In or H, or in a film.", "series": "Quadrupole couplings: added H atoms in amorphous Ga–Zn oxide (Ga:Zn = 1:1)", "cell": {"name": "cell 7, site 116", "atoms_with_no_defect": "Ga36 Zn36 O90", "side_Å": 12.69, "film's_density_g/cm³": 5.17}, "charge": "−1", "hydrogen_is": "a hydroxyl", "atoms_within_4_Å_of_the_defect_or_described_below,_by_their_numbers_in_this_cell,_xyz_in_Å": "H 162: 0.00 0.00 0.00; O 105: 0.92 0.13 0.26; O 102: -1.28 -0.69 -1.93; Zn 67: 1.43 1.98 0.26; Zn 47: 1.43 -0.26 2.15; O 116: -2.38 -0.74 0.82; O 76: 0.33 -1.99 2.05; O 74: -0.25 0.49 2.84; Zn 60: -2.10 -1.97 -0.70; Ga 8: -1.52 -0.81 2.44; Zn 37: 2.81 -0.28 -1.40; O 124: 1.58 -1.51 -2.28; O 106: 2.33 1.62 -1.51; O 90: -0.52 -3.13 -0.57; Ga 24: 0.82 -3.10 0.67; Ga 28: 0.08 -0.95 -3.14; Zn 70: 0.60 2.29 -2.33; O 110: -1.40 2.28 -2.08; Ga 12: -2.32 0.73 -2.39; O 114: 0.63 3.51 -0.68; Ga 9: -3.79 0.42 0.50; O 77: 0.60 0.69 -3.88; Ga 33: 3.61 -0.88 2.72", "about_this_form": ["Its H is bonded as at charge +1, and metals nearby trap the two further electrons. Except in Ga-rich films with no In, such forms nearly always lie over their site's form at +1 in HSE06, even with the Fermi level at the conduction edge."], "nuclei": [{"nucleus": "²H of atom 162", "is": "a hydroxyl's H", "neighbours_(and_how_many_O_each_metal_has)": "nearest O at 0.969 and 2.42 Å; its O has Zn at 1.91 Å (4 O), Zn at 1.99 Å (3 O)", "C_Q_MHz": {"r²SCAN": 0.293, "LAK": 0.294, "HSE06": 0.294}, "η": {"r²SCAN": 0.04, "LAK": 0.04, "HSE06": 0.04}}, {"nucleus": "¹⁷O of atom 105", "is": "a hydroxyl's O", "neighbours_(and_how_many_O_each_metal_has)": "Zn at 1.91 Å (4 O), Zn at 1.99 Å (3 O); H at 0.969 Å", "from_the_defect_Å": 0.97, "in_the_perfect_film": "Ga at 1.82 Å (4 O), Zn at 1.91 Å (4 O), Zn at 1.91 Å (4 O)", "moved_from_there_Å": 2.11, "in_the_perfect_film_in_r²SCAN": {"C_Q_MHz": -5.12, "η": 0.92}, "C_Q_MHz": {"r²SCAN": -7.21, "LAK": -7.4, "HSE06": -7.28}, "η": {"r²SCAN": 0.56, "LAK": 0.55, "HSE06": 0.54}}, {"nucleus": "⁷¹Ga of atom 33", "is": "a metal with a share of the trapped electrons", "neighbours": "O at 1.88, 1.90 and 1.99 Å; nearest metal Zn at 2.34 Å", "from_the_defect_Å": 4.6, "in_the_perfect_film": "O at 1.82, 1.85, 1.88 and 1.90 Å; nearest metal Zn at 2.81 Å", "moved_from_there_Å": 1.15, "s_electrons_gained_in_r²SCAN": 0.12, "in_the_perfect_film_in_r²SCAN": {"C_Q_MHz": 21.8, "η": 0.61}, "C_Q_MHz": {"r²SCAN": -32.4, "LAK": -33.5, "HSE06": -34.0}, "η": {"r²SCAN": 0.52, "LAK": 0.51, "HSE06": 0.51}}, {"nucleus": "⁶⁷Zn of atom 47", "is": "a metal with a share of the trapped electrons", "neighbours": "O at 1.97, 1.99 and 2.05 Å; nearest metal Ga at 2.34 Å", "from_the_defect_Å": 2.59, "in_the_perfect_film": "O at 1.91, 1.94, 1.94 and 2.04 Å; nearest metal Ga at 2.84 Å", "moved_from_there_Å": 0.78, "s_electrons_gained_in_r²SCAN": 0.1, "in_the_perfect_film_in_r²SCAN": {"C_Q_MHz": 20.5, "η": 0.43}, "C_Q_MHz": {"r²SCAN": -27.4, "LAK": -28.1, "HSE06": -29.4}, "η": {"r²SCAN": 0.4, "LAK": 0.39, "HSE06": 0.37}}], "other_atoms_within_4_Å": {"columns": "the atom (and its neighbours), its distance from the defect in Å, C_Q in MHz in the perfect film in r²SCAN, the same here in r²SCAN, LAK and HSE06, and η here in r²SCAN", "rows": ["O 102 (Ga2Zn) 2.42 5.21 4.61 4.22 4.83 0.24", "Zn 67 (4 O) 2.45 37.9 -23.6 -23.6 -24.7 0.70", "O 116 (Ga2Zn) 2.62 5.54 5.21 4.77 5.46 0.64", "O 76 (Ga2Zn2) 2.88 -4.09 -3.82 -3.70 -3.98 0.39", "O 74 (Ga2Zn) 2.89 4.09 4.63 4.20 4.88 0.68", "Zn 60 (4 O) 2.96 9.7 11.5 11.8 11.8 0.78", "Ga 8 (5 O) 2.98 22.9 21.4 21.8 22.0 0.20", "Zn 37 (4 O) 3.16 11.2 24.5 25.1 25.3 0.54", "O 124 (Ga2Zn) 3.16 5.78 5.94 5.60 6.08 0.19", "O 106 (Zn4) 3.21 -1.40 -1.89 -1.81 -1.94 0.26", "O 90 (Ga2Zn) 3.22 4.54 4.22 3.96 4.37 0.63", "Ga 24 (4 O) 3.27 24.5 26.5 26.6 27.5 0.26", "Ga 28 (4 O) 3.29 7.5 7.3 7.2 7.5 0.88", "Zn 70 (5 O) 3.32 14.7 11.7 12.0 11.9 0.63", "O 110 (Ga2Zn) 3.39 4.91 4.88 4.52 5.09 0.28", "Ga 12 (4 O) 3.41 -9.8 -8.8 -8.8 -9.0 0.99", "O 114 (Zn4) 3.63 2.22 1.92 1.86 1.98 0.62", "Ga 9 (4 O) 3.85 7.3 6.4 6.4 6.7 0.81", "O 77 (GaZn3) 3.98 2.31 2.33 2.21 2.47 0.52"]}, "run_times": ["r²SCAN ground state, with core levels and field gradients, in VASP, 2 runs (162 to 163 atoms): 327 to 645 s each on 16 vCPUs (AMD EPYC).", "LAK ground state, with core levels and field gradients, in VASP (163 atoms): 486 s on 16 vCPUs (AMD EPYC).", "HSE06 ground state, with core levels and field gradients, in VASP (163 atoms): 3,232 s on 16 vCPUs (AMD EPYC)."]}